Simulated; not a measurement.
{"formula": "Sc4CoZn3", "space_group": "P4/mmm", "property": "orbital make-up of the electronic states", "method": {"name": "r²SCAN, with Löwdin's projections of the states", "program": "our DFT code", "known_error": "In our tests on 61 crystals, our DFT code and VASP agreed within 0.05 eV on a centre and 1 point on a share nine times in ten, but another choice of orbitals often changes a share by 10 to 60% of itself, and typically moves a centre by 0.1 eV, or by 0.3 for an early metal's d and 0.7 for a metal's p."}, "notes": ["Our DFT code projects the states on free atoms' orbitals, made orthogonal by Löwdin's method, and our own script averages over energy, so counts and shares are approximate.", "A shell's centre is the mean energy of the middle 80% of its filled states, over all its element's atoms, and its marks are the means around their 10% and 90% points. Its count includes its share of the bonds, so a formally empty shell has one too.", "In our tests against measurement (in arXiv:1505.05245 and arXiv:2007.11150), r²SCAN put the d states of Zn and Cd 1.6 to 3.2 eV too high.", "Energies are from the Fermi level, and states are counted down to −12 eV, or −17 for Sc 3d and Zn 3d. A shell may have gaps between its marks, so its centre is a mean and needn't be a level. Weight in a distant band can pull a mark far out, and the centre too.", "Densities of states are of both spins, and are converged to about 5%, except beside narrow peaks and in dips. Those at the Fermi level are averaged over about 0.1 eV, so beside a steep edge they take in its tail.", "The rest of the states lies in shells that aren't named, such as most elements' outer s, or in no orbital, as between the atoms. Most metals' empty p shells aren't projected on, so their neighbours' counts and shares take in part of that weight.", "The d shell of Sc is wide enough to take in part of the neighbours' states, so its weight in the filled states and at the Fermi level can be too high.", "The remaining notes are on the crystal's structure and ground state.", "r²SCAN puts the magnetic metals Cr, Fe and Co too low in energy beside many of their compounds, so one that has been made can seem unstable, most of all where that element is among its competing phases.", "r²SCAN can give a metal moments that are too large, or that the real one lacks, and can choose the wrong order."], "values": {"filled_shells": {"Sc 3d": {"electrons_per_atom": 2.1, "centre_eV": -1.61, "lower_mark_eV": -4.3, "upper_mark_eV": -0.3}, "Co 3d": {"electrons_per_atom": 7.8, "centre_eV": -1.99, "lower_mark_eV": -3.0, "upper_mark_eV": -1.1}, "Zn 3d": {"electrons_per_atom": 9.9, "centre_eV": -7.22, "lower_mark_eV": -7.4, "upper_mark_eV": -7.1}}, "states_at_the_fermi_level_per_eV_per_atom": 0.59, "mean_states_per_eV_per_atom_in_ranges_from_the_fermi_level": {"−1.5 to 0 eV": 0.83, "−0.3 to 0 eV": 0.62, "0 to 0.3 eV": 0.69, "0 to 1.5 eV": 0.7}, "shares_at_the_fermi_level_percent": {"Sc 3d": 71, "Co 3d": 4, "Zn 3d": 1, "the rest": 25}, "states_at_the_fermi_level_per_eV_per_atom_of_its_element": {"Sc 3d": 0.84, "Co 3d": 0.17, "Zn 3d": 0.018}}, "structure": {"cell": {"a": 3.274, "c": 13.272}, "sites": [["Sc", "2g", 0, 0, 0.1135], ["Sc", "2g", 0, 0, 0.3721], ["Co", "1c", 0.5, 0.5, 0], ["Zn", "1d", 0.5, 0.5, 0.5], ["Zn", "2h", 0.5, 0.5, 0.2432]], "relaxed_in": "r²SCAN", "starting_structure": "a calculated one from the Alexandria database"}, "ground_state": {"method": "r²SCAN", "program": "our DFT code", "energy_above_hull_meV_per_atom": 3, "magnetic_order": "antiferromagnetic"}, "notes_on_the_results": {"notes": ["Within 1.5 eV of the Fermi level the density of states, per eV and atom and averaged over about 0.1 eV, is highest (1.29) at the upper end of that range. Within 1.5 eV of the Fermi level it is lowest (0.46) at +0.60 eV."]}, "run_times": {"this_property": ["Our DFT code, r²SCAN single point with density of states (16 atoms, 363 k-points, 1,200-point k-mesh for the density of states, spin-polarised): 46 s on 16 vCPUs (AMD EPYC)."]}}